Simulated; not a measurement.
{"reaction": "[B(SiH3)3]2 → 2 B(SiH3)3", "what": "Splitting the dimer of tris(silyl)borane, in the gas", "ligands": {"SiH3": "silyl"}, "about": "Each species is calculated as one uncharged molecule in vacuum, in its lowest form found, whatever its form in a real solid, liquid or vapour. Molecules are chosen to fill series, and some have never been made.", "series": ["Splitting the dimer of M(SiH3)3, in the gas", "Splitting the dimer of BZ3, in the gas"], "method": {"program": "The DFT code, in Gaussian basis sets, with all electrons and scalar relativity (X2C).", "structures": "Shapes, conformers and spins were searched with the learned potential OrbMol-v2. The lowest few of each spin were then relaxed in PBE0-D3(BJ), which also gave the harmonic vibrations. That used x2c-TZVPPall on C and H, and the energies' basis on other atoms.", "energies": "Single points on those structures, each with a search for lower electronic states, in x2c-TZVPPall (quadruple zeta from K on) with added diffuse functions, and with no counterpoise correction. Open shells are unrestricted, and so is a singlet where that lowers it. Each species has the spin that is lowest in ωB97M-V, which is the main method. ωB97M(2) is a double hybrid.", "CCSD(T)": "On restricted Hartree–Fock orbitals, in x2c-TZVPPall, plus MP2's change on going to x2c-QZVPPall with added diffuse functions. Hf to Hg instead have cc-pwCVTZ-PP and cc-pwCVQZ-PP, with core potentials. The valence is correlated, with any shells just under it, and the rest is frozen. It isn't extrapolated to a complete basis.", "thermal_terms": "An ideal gas at 1 bar, of rigid rotors with PBE0-D3(BJ)'s unscaled harmonic vibrations. The entropy of modes under about 100 cm⁻¹ is damped by Grimme's formula. Only one conformer counts, so entropies and free energies of floppy molecules are rough. All the methods share these terms, and the spin–orbit shift.", "charges_and_bond_orders": "Intrinsic charges and spin populations come from the DFT code's own form of intrinsic atomic orbitals, and bond orders are Wiberg–Mayer indices in similar orbitals.", "spin_orbit_coupling": "Only degenerate radicals' first-order lowering is counted, from their PBE0 orbitals, or for a free atom from the DFT code's built-in PBE atom."}, "check_against_measurements": "This reaction counts as unchecked, as the check had too few cases like it. On 20 measured enthalpies of splitting dimers (halides of Li, Na, K, Al, Ga, In, Sn and Fe, and Al2Me6), ωB97M-V is off by a mean of 5 kJ/mol (3.1%), and passes the marks that were set beforehand.", "check_of_the_search": "Of 139 random reactions that were searched again, with 2.5 times the effort and other random starts, 0 of 263 species and 2 of 32 saddles came out over 4 kJ/mol lower. The largest fall in a barrier was 41 kJ/mol (13%). The reaction enthalpies moved by a mean of 0.1 kJ/mol (0.04%). That leaves out 1 whose repeat hadn't ended.", "products_less_reactants": {"enthalpy_at_298_K_kJ_per_mol": {"ωB97M-V": 224.9, "PBE0-D3(BJ)": 255.4, "r²SCAN-D4": 232.5, "ωB97M(2)": 223.4, "CCSD(T)": 210.0}, "agreement": "The 5 values agree on its sign. They span 45 kJ/mol, or 20% of ωB97M-V's.", "its_parts_kJ_per_mol": {"ωB97M-V electronic energy": 241.1, "spin–orbit shift": 0.0, "PBE0-D3(BJ) zero-point energy": -22.9, "heating to 298 K": 6.7}, "PBE0-D3(BJ)_entropy_at_298_K_J_per_mol_K": 211, "ωB97M-V_Gibbs_energy_at_1_bar_kJ_per_mol": {"298 K": 162, "500 K": 121, "700 K": 81}, "D3(BJ)_dispersion's_part_of_PBE0's_value_kJ_per_mol": 44.7}, "ceilings_on_the_rate": {"method": "A rough ceiling, as no path was searched: the equilibrium constant, times the rate at which the two products would rejoin if every collision of hard spheres 5 Å across did so, and at most kT/h. A barrier to rejoining, a change of spin or the need to line up makes the real rate lower, perhaps by powers of ten. It's the forward rate alone, in the high-pressure limit, so a small molecule at a reactor's pressure can be far slower, and a surface far faster. The rates aren't checked against measurements, and an error of 10 kJ/mol changes one 8-fold at 300 °C. The methods share their entropies, whose error can be tenfold too, and isn't in the spread.", "200 °C": {"log10_of_the_rate_per_s": {"ωB97M-V": -4.5, "PBE0-D3(BJ)": -7.9, "r²SCAN-D4": -5.4, "ωB97M(2)": -4.4, "CCSD(T)": -2.9}, "spread_across_methods_in_powers_of_ten": 5.0, "in_ωB97M-V": {"set_by": "the products' parting", "ΔH_kJ_per_mol": 225, "log10_of_the_prefactor_of_exp(−ΔH/RT)_per_s": 20.3}}, "300 °C": {"log10_of_the_rate_per_s": {"ωB97M-V": -0.3, "PBE0-D3(BJ)": -3.1, "r²SCAN-D4": -1.0, "ωB97M(2)": -0.1, "CCSD(T)": 1.1}, "spread_across_methods_in_powers_of_ten": 4.1, "in_ωB97M-V": {"set_by": "the products' parting", "ΔH_kJ_per_mol": 224, "log10_of_the_prefactor_of_exp(−ΔH/RT)_per_s": 20.2}}, "400 °C": {"log10_of_the_rate_per_s": {"ωB97M-V": 2.7, "PBE0-D3(BJ)": 0.3, "r²SCAN-D4": 2.1, "ωB97M(2)": 2.8, "CCSD(T)": 3.8}, "spread_across_methods_in_powers_of_ten": 3.5, "in_ωB97M-V": {"set_by": "the products' parting", "ΔH_kJ_per_mol": 224, "log10_of_the_prefactor_of_exp(−ΔH/RT)_per_s": 20.0}}}, "species": [{"species": "[B(SiH3)3]2", "name": "tris(silyl)borane dimer", "formula": "H18B2Si6", "spin": "singlet", "starts_relaxed": {"by the learned potential": 40, "by DFT, until clearly higher": 2}, "in_PBE0-D3(BJ)": {"bonds_to_the_centre": [{"ligand": "SiH3", "count": 2, "distances_Å": {"B–Si": 2.03}, "bond_order": 0.93, "relaxed_force_constant_N_per_m": 190, "ligand's_intrinsic_charge_e": 0.12}, {"ligand": "SiH3", "count": 2, "distances_Å": {"B–Si": 2.01}, "bond_order": 0.9, "relaxed_force_constant_N_per_m": 197, "ligand's_intrinsic_charge_e": 0.18}, {"ligand": "SiH3", "count": 1, "binds": "bridging", "distances_Å": {"B–Si": [1.95, 1.991]}, "sum_of_those_bonds'_orders": 1.23, "ligand's_intrinsic_charge_e": 0.76}, {"ligand": "SiH3", "count": 1, "distances_Å": {"B–Si": 2.08}, "bond_order": 0.72, "relaxed_force_constant_N_per_m": 125, "ligand's_intrinsic_charge_e": 0.21}], "angles_degrees": {"Si–B–Si": [104, 111, 140]}, "distance_between_the_centres_Å": 1.859, "bond_order_between_the_centres": 0.68, "centre's_charge_e": {"intrinsic": -0.73, "Bader": -0.97}, "dipole_moment_D": 2.14, "highest_filled_level_eV": -7.42, "orbital_gap_eV": 6.05, "zero_point_energy_kJ_per_mol": 426.0, "entropy_at_298_K_J_per_mol_K": 540, "strongest_harmonic_infrared_bands_[cm⁻¹,km/mol]": [[888, 456], [895, 356], [926, 286], [2187, 307], [2198, 267]], "atoms_Å": "B 0.000 0.000 0.000; Si 1.805 -0.697 -0.614; H 2.848 -0.622 0.449; H 2.294 0.105 -1.772; H 1.711 -2.114 -1.054; Si -1.492 -0.738 -1.127; H -1.372 -2.215 -1.223; H -2.840 -0.414 -0.587; H -1.406 -0.189 -2.509; Si 0.444 1.611 1.082; H -0.372 2.836 1.213; H 1.894 1.892 1.029; H -0.085 1.208 -0.492; B -0.408 0.018 1.814; Si -2.296 0.589 2.283; H -2.838 1.556 1.287; H -3.222 -0.575 2.335; H -2.349 1.261 3.613; Si 0.790 0.457 3.456; H 1.131 1.910 3.623; H 2.082 -0.276 3.438; H -0.025 0.082 4.632; Si -0.198 -1.963 2.073; H 1.104 -2.472 1.570; H -1.301 -2.657 1.362; H -0.291 -2.308 3.519"}}, {"species": "B(SiH3)3", "name": "tris(silyl)borane", "formula": "H9BSi3", "spin": "singlet", "starts_relaxed": {"by the learned potential": 16, "by DFT, until clearly higher": 1}, "in_PBE0-D3(BJ)": {"bonds_to_the_centre": [{"ligand": "SiH3", "count": 3, "distances_Å": {"B–Si": 1.998}, "bond_order": 1.01, "relaxed_force_constant_N_per_m": 200, "ligand's_intrinsic_charge_e": 0.15}], "angles_degrees": {"Si–B–Si": [119, 122]}, "centre's_charge_e": {"intrinsic": -0.46, "Bader": -1.71}, "dipole_moment_D": 0.1, "highest_filled_level_eV": -7.99, "orbital_gap_eV": 4.84, "zero_point_energy_kJ_per_mol": 201.5, "entropy_at_298_K_J_per_mol_K": 375, "strongest_harmonic_infrared_bands_[cm⁻¹,km/mol]": [[875, 590], [950, 94], [2170, 126], [2203, 250], [2211, 282]], "atoms_Å": "B 0.000 0.000 0.000; Si -1.165 -1.245 -1.042; H -0.425 -2.228 -1.878; H -2.189 -0.571 -1.886; H -1.881 -2.001 0.031; Si -0.690 1.822 0.450; H -0.282 2.651 -0.725; H -0.100 2.431 1.672; H -2.173 1.884 0.554; Si 1.857 -0.572 0.468; H 2.671 -0.108 -0.697; H 2.017 -2.048 0.572; H 2.413 0.055 1.698"}}], "notes_on_the_results": {"remarks": ["The dimer is bridged by 1 SiH3."]}, "run_times": ["search over shapes, conformers and spins, with the learned potential OrbMol-v2, 2 runs (13 to 26 atoms): 23 to 174 s each on 4 vCPUs (AMD EPYC).", "PBE0-D3(BJ) relaxations and vibrations, in the DFT code (26 atoms): 217 s on 16 vCPUs (AMD EPYC).", "single points in four functionals, with PBE0's charges and bond orders, in the DFT code (26 atoms): 112 s on 16 vCPUs (AMD EPYC).", "PBE0-D3(BJ) relaxations and vibrations, in the DFT code (13 atoms): 95 s on 4 vCPUs (AMD EPYC).", "single points in four functionals, with PBE0's charges and bond orders, in the DFT code (13 atoms): 75 s on 4 vCPUs (AMD EPYC).", "CCSD(T) in a triple-zeta basis, and MP2 in a quadruple-zeta one, in the DFT code (26 atoms): 1,289 s on 32 vCPUs (Intel Xeon).", "CCSD(T) in a triple-zeta basis, and MP2 in a quadruple-zeta one, in the DFT code (13 atoms): 46 s on 16 vCPUs (Intel Xeon)."]}